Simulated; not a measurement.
{"formula": "Ra2CuAmO6", "space_group": "I4/mmm", "property": "refractive index and optical absorption", "method": {"name": "r²SCAN by independent particles, moved to HSE06's gap, without excitons, local fields, phonons or spin–orbit coupling", "program": "dft", "known_error": "We have no test on magnets, and in our tests on 54 other crystals with direct gaps over 1.2 eV, it missed the refractive index measured below the gap by 3% on average."}, "notes": ["Spin–orbit coupling, which is left out, splits a partly filled f shell, and may change the gap and this spectrum markedly.", "HSE06 can hold up moments and open a false gap in a compound of more than divalent copper that is really a metal.", "The onsets share the error of HSE06's gap. We have no test on such magnets, and in our tests on four magnetic dioxides of actinides HSE06 missed the measured gap by 0.3 eV on average.", "The remaining notes are on the crystal's structure and ground state.", "Nearly all the compounds of Am and Ra from which the hull is built are copies of like elements' compounds, so a missing competing phase is likelier than usual.", "A partly filled 5f shell has several states in r²SCAN, and a calculation can end in one that is up to 0.1 eV per atom above the lowest, with another gap and another ranking of the magnetic orders. In our tests against measurement, r²SCAN bound trivalent americium too weakly, by about 0.8 eV for each Am atom, and tetravalent by 0.4. So it can make americium divalent where it really isn't.", "The ground state's moments on americium are the spins alone, without the orbital moments that spin–orbit coupling brings. In trivalent americium, the usual kind, the orbital moment cancels the spin, so americium may really have no moment.", "r²SCAN puts the filled 5f levels of americium too high and the empty ones too low, so the real gap may be much wider than r²SCAN's, as it was by 1.5 to 2 eV in our tests of three dioxides.", "r²SCAN can choose the wrong magnetic order, or give one to a crystal that really has none."], "caution": "Some of these results are doubtful; see the notes after them.", "structure": {"cell": {"a": 5.789, "c": 9.08}, "sites": [["Ra", "4d", 0, 0.5, 0.25], ["Cu", "2a", 0, 0, 0], ["Am", "2b", 0, 0, 0.5], ["O", "4e", 0, 0, 0.2829], ["O", "8h", 0.2381, 0.2381, 0]], "relaxed_in": "r²SCAN", "starting_structure": "a guess, made by putting other elements into another crystal's structure, with its cell estimated from like compounds, by learned potentials and a fit to DFT's volumes"}, "values": {"refractive_index_at_long_wavelengths": 2.61, "electronic_permittivity": 6.8, "refractive_index_at_589_nm": 3.07, "refractive_index_at_589_nm_by_polarisation": {"across c": 3.32, "along c": 2.51}, "birefringence_at_long_wavelengths": 0.602, "birefringence_at_589_nm": 1.355, "abbe_number": null, "onset_of_direct_absorption_at_1_per_μm_eV": 1.8, "onset_above_band_gap_eV": 0.03, "onset_of_direct_absorption_at_10_per_μm_eV": 1.85, "direct_absorption_at_589_nm_per_μm": 1.8, "efficiency_of_an_ideal_solar_cell_0.5_μm_thick_by_direct_absorption_percent": 25.7}, "ground_state": {"method": "r²SCAN", "program": "dft", "energy_above_hull_meV_per_atom": 0, "magnetic_order": "antiferromagnetic"}, "notes_on_the_results": {"notes": ["Every transition is moved up by 1.25 eV, which makes the least direct gap 1.80 eV, as in HSE06. The band gap in HSE06 is 1.77 eV, and without phonons nothing is absorbed between the two.", "The transition across r²SCAN's least direct gap is weak: its Kane energy 2|p|²/m is 0.03 eV, as a mean over polarisations (0.05 across c and 0.00 along c). The first transition at that point whose mean Kane energy is 1 eV or more lies 0.86 eV higher. But absorption is strong just above that gap, so the transition across the least direct gap doesn't describe the edge.", "Some polarisation reaches 1 per μm at 1.80 eV, and at 2.27 eV all of them do, a spread of 0.47 eV. By axis, it is first reached at 1.80 eV across c and 2.27 eV along c.", "Up to 9 eV, the mean ε₂, smoothed by 0.1 eV, has peaks of 1.9 at 1.9 eV, 10 at 2.5 eV, 8.0 at 4.0 eV and 2.5 at 7.2 eV.", "Light of 589 nm lies above the direct gap, so the index there is the real part of a complex one, which we haven't tested and which can change fast with the wavelength. The mean index doesn't rise from 656 nm to 486, where it is 3.01 and 2.71, so it has no Abbe number.", "Sunlight (AM1.5G) offers 20.4 mA/cm² above the band gap of 1.77 eV, of which a film 500 nm thick on a mirror, with no reflection at its front, absorbs 19.0. With only the radiative loss of a perfect absorber with that gap, a film's efficiency would be 25.7%. That is as uncertain as the absorption near the edge.", "The shift exceeds the gap that it corrects, so the strength of the absorption near the edge is uncertain. Where that absorption is strong, the index is uncertain too, even at long wavelengths. In a magnet one shift for all transitions is crude, and those within an ion's own shell, which colour many such crystals, are missing. Its magnetic order, with its orbitals, has less symmetry than the given structure, and so adds to any difference between polarisations. Domains, or warmth, would average that part out. With Am, spin–orbit coupling could lower the edge by anything from almost nothing to about 1.2 eV, and no value from this spectrum is corrected for that. If p, d or f levels of Am form a band edge, spin–orbit coupling mixes them, which can brighten a weak or forbidden transition, though not one that parity forbids, and can shrink the spread between polarisations. r²SCAN misplaces the f levels of Am, so the transitions from or to them are unreliable.", "The order of its spins splits polarisations that the given structure makes alike, so the spread of the onsets is unsure, and the birefringence may owe something to that order.", "The remaining notes are on the crystal's structure and ground state.", "A distortion to a lower symmetry strains the crystal by up to 0.5% and shifts atoms by up to 0.03 Å, which is averaged out in the structure that is given."]}, "run_times": {"this_property": ["HSE06 single point with band energies, 2 runs (20 atoms, 16 k-points, bands at 7 k-points, spin-polarised): 8.7 to 9.6 min each on 32 vCPUs (Intel Xeon).", "PBEsol+U single point, 8 runs (20 atoms, 8 k-points, spin-polarised): 36 s to 3.9 min each on 4 vCPUs (Intel Xeon), summing to 9.9 min.", "PBEsol+U search for the lowest filling of the orbitals (20 atoms, 8 k-points, spin-polarised, light settings): 4.2 min on 4 vCPUs (Intel Xeon).", "r²SCAN single point with independent-particle optics, 2 runs (20 atoms, 144 k-points, spin-polarised): 91 s (1 k-point for the optics, 71 empty bands) and 27 min (108 empty bands, k·p interpolation between the k-points) on 16 vCPUs (Intel Xeon).", "Together these used 18 vCPU-hours."]}}